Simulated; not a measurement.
{"formula": "Ba4Pt3O9", "space_group": "P1", "property": "spin–orbit splittings at the band edges", "method": {"name": "r²SCAN with spin–orbit coupling", "program": "dft", "known_error": "In our tests on 11 semiconductors with no atom heavier than tellurium, r²SCAN's split-off energies were typically 5% under the measured ones (in Carrier and Wei, arXiv:cond-mat/0403409), while its gaps are usually too narrow, and its spin splittings have had only one test against measurement (Sakano et al., arXiv:1205.3005)."}, "notes": ["The bands, and so the gap, were made self-consistent with spin–orbit coupling, with no atom moved.", "Coordinates of k are in the reciprocal axes of the conventional cell.", "The remaining notes are on the crystal's structure and ground state.", "In our tests on compounds of Rh, Ir, Pd, Pt or Au with oxygen or a halogen, the gap in r²SCAN was typically 30 to 50% narrower than HSE06's, which may itself be too wide."], "values": {"r²SCAN_gap_without_the_coupling_eV": 2.02, "r²SCAN_gap_with_the_coupling_eV": 1.93, "valence_top_at": "near k = (0.46, 0.04, 0.42)", "conduction_bottom_at": "Γ", "valence_spin_splitting_meV": 20, "valence_spin_splitting_coefficient_α_eV_Å": 0.17, "conduction_spin_splitting_meV": 0, "conduction_spin_splitting_coefficient_α_eV_Å": "under 0.05"}, "structure": {"cell": {"a": 8.625, "b": 10.063, "c": 10.143, "alpha": 60.35, "beta": 89.81, "gamma": 89.71}, "sites": [["Ba", "1a", 0, 0, 0], ["Ba", "1a", -0.0002, 0.6528, 0.6919], ["Ba", "1a", 0.0015, 0.2883, 0.3358], ["Ba", "1a", 0.2513, 0.6898, 0.0032], ["Ba", "1a", 0.2509, 0.972, 0.3419], ["Ba", "1a", 0.2531, 0.3096, 0.6539], ["Ba", "1a", 0.499, 0.3356, 0.3128], ["Ba", "1a", 0.5014, 0.9915, 0.0178], ["Ba", "1a", 0.5033, 0.6278, 0.6704], ["Ba", "1a", 0.7485, 0.985, 0.3292], ["Ba", "1a", 0.7506, 0.6726, 0.0035], ["Ba", "1a", 0.7522, 0.3109, 0.6751], ["Pt", "1a", 0.0067, 0.5704, 0.4122], ["Pt", "1a", 0.1557, 0.9857, 0.6741], ["Pt", "1a", 0.2512, 0.3975, 0.9309], ["Pt", "1a", 0.3453, 0.6508, 0.3365], ["Pt", "1a", 0.4943, 0.9821, 0.5981], ["Pt", "1a", 0.5902, 0.3213, 0.0088], ["Pt", "1a", 0.6686, 0.6493, 0.3364], ["Pt", "1a", 0.8322, 0.9856, 0.6752], ["Pt", "1a", 0.9125, 0.3194, 0.0088], ["O", "1a", 0.024, 0.1413, 0.1772], ["O", "1a", 0.067, 0.3229, 0.8568], ["O", "1a", 0.0682, 0.4703, 0.0096], ["O", "1a", 0.1914, 0.5026, 0.3289], ["O", "1a", 0.1916, 0.6394, 0.4921], ["O", "1a", 0.2301, 0.8285, 0.1745], ["O", "1a", 0.273, 0.0022, 0.8353], ["O", "1a", 0.3062, 0.1297, 0.514], ["O", "1a", 0.3113, 0.8324, 0.6789], ["O", "1a", 0.4342, 0.4766, 0.0018], ["O", "1a", 0.4368, 0.3192, 0.8587], ["O", "1a", 0.4767, 0.1507, 0.1814], ["O", "1a", 0.5069, 0.4838, 0.49], ["O", "1a", 0.5072, 0.6569, 0.1834], ["O", "1a", 0.5066, 0.7899, 0.3508], ["O", "1a", 0.6772, 0.8333, 0.6824], ["O", "1a", 0.6797, 0.13, 0.5208], ["O", "1a", 0.7159, 0.9993, 0.8361], ["O", "1a", 0.7508, 0.1778, 0.0028], ["O", "1a", 0.751, 0.3268, 0.1526], ["O", "1a", 0.7525, 0.4779, 0.8524], ["O", "1a", 0.7829, 0.8218, 0.1731], ["O", "1a", 0.8207, 0.6393, 0.4908], ["O", "1a", 0.8248, 0.5025, 0.3305], ["O", "1a", 0.9932, 0.141, 0.6606], ["O", "1a", 0.995, 0.9699, 0.5251], ["O", "1a", 0.9949, 0.8399, 0.8276]], "relaxed_in": "r²SCAN", "starting_structure": "a calculated one from the Materials Project"}, "ground_state": {"method": "r²SCAN", "program": "dft", "energy_above_hull_meV_per_atom": 0, "magnetic_order": "none"}, "notes_on_the_results": {"notes": ["Without the coupling, neither edge is a threefold level that lies clear of the other bands, so no split-off energy is given.", "Spins at the valence edge: the band's two branches lie 20 meV apart. The edge lies 0.084 Å⁻¹ from the zone-boundary point k = (0.5, 0, 0.5), where time reversal makes them meet, and 6.0 meV higher than the band there. Near that point they part by 2αk, with a linear coefficient α of 0.17 eV Å roughly along [2 −1 1] and next to nothing across it. The spins keep mostly to one axis, roughly along [0 1 −3]. Their component along it makes up 98% of their squared length, with each direction of k weighted by its splitting squared. Rashba's pattern makes up 44% of the spins' squared length, with the same weights.", "Spins at the conduction edge: the band's two branches lie within 1 meV of each other. Near Γ they have no splitting that is linear in k, or one with a coefficient under 0.05 eV Å. The fit gives about 0.039, which is too small to be resolved here."]}, "run_times": {"this_property": ["r²SCAN+SOC single point with band energies (48 atoms, 18 k-points, with a search for the band edges over many further k-points): 11 min on 16 vCPUs (Intel Xeon)."]}}